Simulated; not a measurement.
{"formula": "Pd9InGa2", "space_group": "P4/mmm", "property": "Bader charges", "method": {"name": "r²SCAN, with Bader's analysis of the density", "program": "our DFT code", "known_error": "In our tests on over 100 crystals, our DFT code's and VASP's mean charges of an element differed by 0.01 e in the median, and by about 0.3 e at most, in perchlorates, where our DFT code's match a calculation with all the electrons."}, "notes": ["Sites are numbered by element in the order of the structure's list, and are given only where an element's atoms differ by 0.05 e or more.", "A Bader charge is not an oxidation state: in a salt it's usually smaller, and in an alloy it also counts how the atoms share the space.", "Our own script averages the atoms' charges, and gives any maximum of the density on a bond between two like atoms of a non-metal or metalloid to those atoms.", "Electrons between the atoms, as in an electride, count as an atom's unless the density has a maximum there."], "structure": {"cell": {"a": 3.935, "c": 11.708}, "sites": [["Pd", "1a", 0, 0, 0], ["Pd", "2e", 0, 0.5, 0.5], ["Pd", "2g", 0, 0, 0.338], ["Pd", "4i", 0, 0.5, 0.1759], ["In", "1c", 0.5, 0.5, 0], ["Ga", "2h", 0.5, 0.5, 0.3373]], "relaxed_in": "r²SCAN", "starting_structure": "a calculated one from the Alexandria database"}, "values": {"mean_charges_e": {"Pd": -0.25, "In": 0.85, "Ga": 0.69}, "charges_of_unlike_sites_e": {"Pd1": -0.31, "Pd2": -0.24, "Pd3": -0.21, "Pd4": -0.26}, "mean_basin_volumes_Å3": {"Pd": 15.9, "In": 14.5, "Ga": 12.0}}, "ground_state": {"method": "r²SCAN", "program": "our DFT code", "energy_above_hull_meV_per_atom": 54, "magnetic_order": "none"}, "run_times": {"this_property": ["Our DFT code, r²SCAN single point with Bader charges (12 atoms, 486 k-points): 69 s on 4 vCPUs (Intel Xeon)."]}}